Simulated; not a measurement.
{"formula": "NbS2Cl2", "space_group": "C2/m", "property": "relaxed structure and ground state", "method": {"name": "MS2", "program": "VASP 6.6.1", "in_general": "The crystal is relaxed with density functional theory in VASP, a plane-wave PAW code, using MS2, a meta-GGA functional, with spin. DFT starts from a learned potential's guess (PET-MAD or PET-OMat) where that lies near the starting structure, and from the starting structure too where the guess goes far. A few collinear magnetic orders are tried wherever a moment survives, and the relaxation keeps the starting symmetry unless such an order lowers it. All this is at 0 K, for perfectly ordered crystals, without zero-point energy, spin–orbit coupling, a Hubbard U or long-range dispersion forces. VASP gives the energies, forces and stresses, and our own optimiser moves the atoms and the cell, with the stress corrected for the finite cutoff. In our tests, runs on one structure settled in states up to 0.17 eV per atom apart, and volumes were up to 8% too small."}, "structure": {"cell": {"a": 6.313, "b": 11.117, "c": 7.292, "beta": 110.51}, "sites": [["Nb", "4g", 0, 0.1292, 0], ["S", "4i", 0.1465, 0, 0.2973], ["S", "4i", 0.3404, 0, 0.1285], ["Cl", "8j", 0.2222, 0.2083, 0.7894]], "relaxed_in": "MS2", "starting_structure": "a measured one from the Crystallography Open Database", "before_relaxation": {"space_group": "C2/m", "cell": {"a": 6.278, "b": 11.091, "c": 6.693, "beta": 111.06}, "sites": [["Nb", "4g", 0, 0.1295, 0], ["S", "4i", 0.1468, 0, 0.3242], ["S", "4i", 0.3441, 0, 0.1477], ["Cl", "8j", 0.2214, 0.2077, 0.7653]]}}, "values": {"volume_Å3_per_atom": 23.97, "density_g_per_cm3": 3.16, "formation_energy_eV_per_atom": -1.139, "band_gap_eV": 1.82, "least_direct_gap_eV": 1.82, "magnetic_order": "none"}, "measured": ["Measured at an unlisted temperature: a = 6.278 Å, b = 11.091 Å, c = 6.693 Å and β = 111.06° (Rijnsdorp et al., Journal of Solid State Chemistry 30, 365, 1979; COD 1522781). The relaxed volume is 10.2% larger. In the measured cell, the relaxed fractional coordinates put every atom within 0.18 Å of its measured place."], "notes_on_the_results": {"notes": ["Relaxed NbS₂Cl₂: space group C2/m, 10 atoms in the primitive cell, 23.97 Å³ per atom, 3.16 g/cm³", "Neighbours: Nb has 4 S (2 at 2.48 and 2 at 2.49 Å), 4 Cl (2 at 2.57 and 2 at 2.61 Å) and 1 Nb at 2.87 Å. S1 has 1 S at 2.02 Å and 2 Nb at 2.49 Å. S2 has 1 S at 2.02 Å and 2 Nb at 2.48 Å. Cl has 2 Nb at 2.57 and 2.61 Å (106° apart).", "The strongest bonds, judged by their lengths, form layers, and the shortest contact between those is S–S at 4.00 Å.", "Formation energy: −1.139 eV per atom, from bcc Nb (space group Im-3m), orthorhombic S₈ (space group Fddd) and Cl₂ molecules.", "Magnetism: no moments survive from a start with parallel spins.", "Band gap (MS2): 1.82 eV, direct, at the zone-boundary point k = (0, 1, 0.5). Here k is in the reciprocal axes of the conventional cell."]}, "run_times": {"this_calculation": ["VASP, MS2 single point (10 atoms, 3×3×3 k-mesh, spin-polarised, light settings): 1.7 min on 4 vCPUs (Intel Xeon).", "The learned potential PET-OMat, finite-difference Hessian to precondition DFT's relaxation, 2 runs (10 atoms): 12 s each on 4 vCPUs (AMD EPYC).", "VASP, MS2 relaxation, 2 runs (10 atoms): 3.3 min (3×3×3 k-mesh, 5 steps) and 4.3 min (100 k-points, 3 steps) on 16 vCPUs (AMD EPYC).", "VASP, MS2 single point with band energies (10 atoms, 45 k-points, bands at 141 k-points): 6.8 min on 16 vCPUs (AMD EPYC).", "Together these used 4.0 vCPU-hours."]}}